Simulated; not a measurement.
{"material": "SrZr₀.₇₅Ge₀.₂₅O₃/La₀.₅Y₀.₅ScO₃ on SrZr₀.₇₅Ge₀.₂₅O₃(001)", "family": "junctions of perovskite oxides", "design": {"substrate": "SrZr0.75Ge0.25O3", "face": "001", "first": "SrZr0.75Ge0.25O3", "second": "La0.5Y0.5ScO3"}, "junction": "SrZr₀.₇₅Ge₀.₂₅O₃/La₀.₅Y₀.₅ScO₃ on SrZr₀.₇₅Ge₀.₂₅O₃(001)", "structure": "perovskite", "substrate": "SrZr₀.₇₅Ge₀.₂₅O₃", "face": "(001)", "method": {"program": "dft", "version": "0.2.0 for most permittivities and relaxations of superlattices", "settings": "PAW at 520 eV. Each layer is relaxed in r²SCAN as a strained bulk crystal. Its band edges are those of a dielectric-dependent hybrid, which is PBE0 with its share of exact exchange set once to the inverse of the layer's electronic permittivity in r²SCAN. r²SCAN adds the shifts from a finer k-mesh and from spin–orbit coupling. The potentials at the atoms of an r²SCAN superlattice line up the two layers, whose middles are held while the interfaces relax, and the barriers are the mean of its two interfaces'."}, "check_against_measurements": {"summary": "The barrier for holes was compared with five measured junctions (Schafranek et al., 2011; Treske et al., 2015; Baniecki et al., 2017; Kim et al., 2019; Hoffmann et al., 2026), which are too few for a verdict. Two of the five are photoemission values that their authors think 0.3 and 0.4 eV too small, and two more junctions were left out since laboratories disagree. Its mean error was 0.58 eV in a value, more than the measured values' mean size of 0.34 eV, and 0.43 eV in a change between two junctions, which beats predicting no change (0.73 eV) only through one of the five. Two barriers calculated as 1.1 eV were measured as 0.16 and 0.30 eV, and one calculated as −0.54 eV as 0.15 eV. HSE06, which hadn't been chosen beforehand, did better on the same five, with 0.37 eV in a value and 0.16 eV in a change. The barrier for electrons did worse than predicting no change, with a mean error of 1.2 eV on six junctions, whose values were derived from valence offsets and gaps, or from tunnelling fits that their authors call underestimates (Kim et al., 2017 and 2019; Cho et al., 2021). Alloys and the gaps are unchecked.", "properties": {"barrier for holes": {"bar": "missed, with too few cases, an error in a change of 0.43 eV, against a bar of 0.35 and 0.73 for predicting no change, and an error in a value of 0.58 eV, against a bar of 0.17", "least_change_taken_as_resolved": "0.75 eV"}}, "failed": {"barrier for electrons": "an error in a change of 0.83 eV, against a bar of 0.13 and 0.27 for predicting no change"}}, "warnings": "An alloy is one small ordered cell, the interfaces are undoped, and the atoms don't vibrate. Whether a layer could be grown, or would relax its strain, separate or take another structure, is untested. Each bulk layer keeps a centre of inversion, so a ferroelectric is calculated unpolarised. The superlattice's free planes can polarise. In five junctions with a titanate, barring their moves in the plane changed the r²SCAN line-up by up to 0.05 eV. Relaxed in the DFT code's r²SCAN, eleven alloys' lattice constants lay from 0.1% below to 0.8% above the interpolated ones, so an alloy's strains can be out by that much. Two B cations in equal amounts are in rock-salt order, whose gap may be far from a random alloy's. The layers share an AO plane at one interface and a BO₂ plane at the other, and the barriers are the mean of the two. Those planes leave no charge even where the cations' valences differ, so any electron gas is left out.", "definitions": "The barrier for electrons is the second layer's conduction edge less the first's, and that for holes is the first's valence edge less the second's. Of the four methods, the last is the result, and the only one that the check against measurements speaks of. The substrate only sets the lattice in the plane. Strain is positive under tension, against a lattice that in an alloy is interpolated linearly between calculated ones.", "barriers_from_the_first_layer_into_the_second_eV": {"r²SCAN": {"electrons": 0.444, "holes": -0.268}, "HSE06": {"electrons": 0.747, "holes": -0.329}, "dielectric-dependent hybrid": {"electrons": 0.663, "holes": -0.427}, "that hybrid with spin–orbit coupling": {"electrons": 0.673, "holes": -0.437}}, "calculated_alignment": "staggered (type II)", "layers": [{"material": "SrZr₀.₇₅Ge₀.₂₅O₃", "is_an_ordered_model_of_an_alloy": true, "strains_along_the_cell_vectors_in_the_plane_percent": [0.0, 0.0], "principal_strains_in_the_plane_percent": [-0.0, -0.0], "strain_along_the_growth_percent": 0.69, "mean_bonds_A": {"Zr–O": 2.087, "Ge–O": 1.935}, "mean_B_O_B_angles_degrees": {"in the plane": 162.1, "across the plane": 165.9}, "electronic_permittivity_r2scan": 4.21, "share_of_exact_exchange": 0.238, "orbitals_of_the_edges_r2scan": {"valence": {"O 2p": 0.997}, "conduction": {"O 2p": 0.074, "Zr 4d": 0.919}}, "gap_eV": {"r²SCAN": 4.314, "HSE06": 5.355, "dielectric-dependent hybrid": 6.003, "that hybrid with spin–orbit coupling": 5.997}, "structure_before_relaxing_A": {"symbols": ["O", "O", "O", "O", "O", "O", "O", "O", "O", "O", "O", "O", "Zr", "Zr", "Zr", "Ge", "Sr", "Sr", "Sr", "Sr"], "cell": [[5.704, 0.0, 0.0], [0.0, 5.704, 0.0], [0.0, 0.0, 8.066]], "positions": [[1.2834, 1.5686, -0.201667], [4.1354, 1.2834, 0.201667], [1.5686, 4.4206, -0.201667], [4.4206, 4.1354, 0.201667], [0.285176, 0.0, 2.0165], [2.566824, 2.852, 2.0165], [1.2834, 1.5686, 4.234667], [4.1354, 1.2834, 3.831333], [1.5686, 4.4206, 4.234667], [4.4206, 4.1354, 3.831333], [-0.285176, 0.0, 6.0495], [3.137176, 2.852, 6.0495], [0.0, 0.0, 0.0], [2.852, 2.852, 0.0], [0.0, 0.0, 4.033], [2.852, 2.852, 4.033], [2.852, 0.0, 2.0165], [0.0, 2.852, 2.0165], [2.852, 0.0, 6.0495], [0.0, 2.852, 6.0495]]}, "structure_after_relaxing_A": {"symbols": ["O", "O", "O", "O", "O", "O", "O", "O", "O", "O", "O", "O", "Zr", "Zr", "Zr", "Ge", "Sr", "Sr", "Sr", "Sr"], "cell": [[5.704, 0.0, 0.0], [0.0, 5.704, 0.0], [-0.000727, -0.019765, 8.121657]], "positions": [[1.103096, 1.734614, 7.893827], [3.937661, 1.091205, 0.037971], [1.765612, 4.59303, 8.083686], [4.600177, 3.94962, 0.22783], [0.207848, 0.17527, 2.043218], [2.663275, 2.723356, 2.138361], [1.518492, 1.448878, 4.281746], [4.247744, 1.512558, 4.024844], [1.455529, 4.171677, 4.096813], [4.184781, 4.235357, 3.839911], [5.495425, -0.195035, 6.078439], [3.039999, 2.960879, 5.983296], [-0.0, 0.0, -0.0], [2.852, 2.852, -0.0], [-0.000363, -0.009883, 4.060829], [2.851637, 2.842117, 4.060829], [2.842935, -0.014731, 2.101737], [0.030346, 2.803285, 2.134072], [2.860338, -0.005034, 6.019921], [-0.031073, 2.88095, 5.987585]]}}, {"material": "La₀.₅Y₀.₅ScO₃", "is_an_ordered_model_of_an_alloy": true, "strains_along_the_cell_vectors_in_the_plane_percent": [0.9, 0.9], "principal_strains_in_the_plane_percent": [0.9, 0.9], "strain_along_the_growth_percent": -0.49, "mean_bonds_A": {"Sc–O": 2.112}, "mean_B_O_B_angles_degrees": {"in the plane": 145.3, "across the plane": 141.2}, "electronic_permittivity_r2scan": 4.5, "share_of_exact_exchange": 0.222, "orbitals_of_the_edges_r2scan": {"valence": {"O 2p": 0.982, "La 5d": 0.007}, "conduction": {"O 2p": 0.037, "Sc 3d": 0.689, "La 5d": 0.094, "La 4f": 0.154, "Y 4d": 0.025}}, "gap_eV": {"r²SCAN": 4.491, "HSE06": 5.773, "dielectric-dependent hybrid": 6.239, "that hybrid with spin–orbit coupling": 6.233}, "structure_before_relaxing_A": {"symbols": ["O", "O", "O", "O", "O", "O", "O", "O", "O", "O", "O", "O", "Sc", "Sc", "Sc", "Sc", "La", "Y", "La", "Y"], "cell": [[5.704, 0.0, 0.0], [0.0, 5.704, 0.0], [0.0, 0.0, 7.952033]], "positions": [[1.2834, 1.5686, -0.19879], [4.1354, 1.2834, 0.19879], [1.5686, 4.4206, -0.19879], [4.4206, 4.1354, 0.19879], [0.285216, 0.0, 1.988008], [2.566784, 2.852, 1.988008], [1.2834, 1.5686, 4.174806], [4.1354, 1.2834, 3.777227], [1.5686, 4.4206, 4.174806], [4.4206, 4.1354, 3.777227], [-0.285216, 0.0, 5.964024], [3.137216, 2.852, 5.964024], [0.0, 0.0, 0.0], [2.852, 2.852, 0.0], [0.0, 0.0, 3.976016], [2.852, 2.852, 3.976016], [2.852, 0.0, 1.988008], [0.0, 2.852, 1.988008], [2.852, 0.0, 5.964024], [0.0, 2.852, 5.964024]]}, "structure_after_relaxing_A": {"symbols": ["O", "O", "O", "O", "O", "O", "O", "O", "O", "O", "O", "O", "Sc", "Sc", "Sc", "Sc", "La", "Y", "La", "Y"], "cell": [[5.704, 0.0, 0.0], [0.0, 5.704, 0.0], [0.0, 0.0, 7.955849]], "positions": [[1.112224, 1.750501, 7.44646], [3.999898, 1.144808, 0.425638], [1.704102, 4.559192, 7.53021], [4.591776, 3.953499, 0.509388], [0.57004, 0.33346, 1.988962], [2.132672, 3.023931, 1.988962], [1.112224, 1.750501, 4.487313], [3.999898, 1.144808, 3.552286], [1.704102, 4.559192, 4.403562], [4.591776, 3.953499, 3.468536], [5.13396, -0.33346, 5.966886], [3.571328, 2.680069, 5.966886], [0.0, -0.0, -0.0], [2.852, 2.852, -0.0], [0.0, -0.0, 3.977924], [2.852, 2.852, 3.977924], [2.897312, -0.267055, 1.988962], [-0.078774, 2.562004, 1.988962], [2.806688, 0.267055, 5.966886], [0.078774, 3.141996, 5.966886]]}}], "superlattice": {"thicknesses_A": {"La₀.₅Y₀.₅ScO₃": 21.9, "SrZr₀.₇₅Ge₀.₂₅O₃": 26.4}, "atoms_held": [1, 3, 6, 8, 11, 14, 17, 20, 23, 26, 29, 31, 34, 36, 39, 42, 45, 48, 51, 53, 56, 59, 63, 66, 70, 73, 76, 79, 82, 85, 89, 92, 95, 98, 102, 105, 108, 111, 115, 118], "structure_before_relaxing_A": {"symbols": ["O", "O", "O", "O", "O", "O", "O", "O", "O", "O", "O", "O", "O", "O", "O", "O", "O", "O", "O", "O", "O", "O", "O", "O", "O", "O", "O", "O", "O", "O", "O", "O", "O", "Sc", "Sc", "Sc", "Sc", "Sc", "Sc", "Sc", "Sc", "Sc", "Sc", "Sc", "La", "La", "La", "Y", "Y", "Y", "La", "La", "Y", "Y", "Y", "O", "O", "O", "O", "O", "O", "O", "O", "O", "O", "O", "O", "O", "O", "O", "O", "O", "O", "O", "O", "O", "O", "O", "O", "O", "O", "O", "O", "O", "O", "O", "O", "O", "O", "O", "O", "O", "O", "O", "Zr", "Zr", "Zr", "Zr", "Zr", "Zr", "Zr", "Zr", "Zr", "Zr", "Ge", "Ge", "Ge", "Sr", "Sr", "Sr", "Sr", "Sr", "Sr", "Sr", "Sr", "Sr", "Sr", "Sr", "Sr", "Sr"], "cell": [[5.704, 0.0, 0.0], [0.0, 5.704, 0.0], [-0.002363, -0.064236, 48.27397]], "positions": [[1.109861, 1.686265, 47.764581], [1.112224, 1.750501, 7.44646], [1.112224, 1.750501, 15.402309], [3.999898, 1.144808, 8.381487], [3.999898, 1.144808, 16.337336], [1.701739, 4.494956, 47.848331], [1.704102, 4.559192, 7.53021], [1.704102, 4.559192, 15.486059], [4.591776, 3.953499, 8.465237], [4.591776, 3.953499, 16.421086], [0.57004, 0.33346, 1.988962], [0.57004, 0.33346, 9.944811], [0.57004, 0.33346, 17.90066], [2.132672, 3.023931, 1.988962], [2.132672, 3.023931, 9.944811], [2.132672, 3.023931, 17.90066], [1.112224, 1.750501, 4.487313], [1.112224, 1.750501, 12.443162], [1.112224, 1.750501, 20.399011], [3.999898, 1.144808, 3.552286], [3.999898, 1.144808, 11.508135], [3.999898, 1.144808, 19.463984], [1.704102, 4.559192, 4.403562], [1.704102, 4.559192, 12.359411], [1.704102, 4.559192, 20.31526], [4.591776, 3.953499, 3.468536], [4.591776, 3.953499, 11.424385], [4.591776, 3.953499, 19.380234], [5.13396, 5.37054, 5.966886], [5.13396, 5.37054, 13.922735], [3.571328, 2.680069, 5.966886], [3.571328, 2.680069, 13.922735], [3.571328, 2.680069, 21.878584], [0.0, 0.0, 0.0], [0.0, 0.0, 7.955849], [0.0, 0.0, 15.911698], [2.852, 2.852, 7.955849], [2.852, 2.852, 15.911698], [0.0, 0.0, 3.977924], [0.0, 0.0, 11.933773], [0.0, 0.0, 19.889622], [2.852, 2.852, 3.977924], [2.852, 2.852, 11.933773], [2.852, 2.852, 19.889622], [2.897312, 5.436945, 1.988962], [2.897312, 5.436945, 9.944811], [2.897312, 5.436945, 17.90066], [5.625226, 2.562004, 1.988962], [5.625226, 2.562004, 9.944811], [5.625226, 2.562004, 17.90066], [2.806688, 0.267055, 5.966886], [2.806688, 0.267055, 13.922735], [0.078774, 3.141996, 5.966886], [0.078774, 3.141996, 13.922735], [0.078774, 3.141996, 21.878584], [1.103641, 1.749438, 23.681169], [1.102914, 1.729673, 31.802826], [1.102187, 1.709908, 39.924483], [3.937479, 1.086264, 23.94697], [3.936752, 1.066499, 32.068627], [3.936025, 1.046734, 40.190284], [3.937661, 1.091205, 0.037971], [1.766157, 4.607854, 23.871028], [1.76543, 4.588089, 31.992685], [1.764703, 4.568324, 40.114342], [4.599995, 3.944679, 24.136829], [4.599268, 3.924914, 32.258486], [4.598541, 3.905149, 40.380143], [4.600177, 3.94962, 0.22783], [0.207666, 0.170329, 25.952217], [0.206939, 0.150564, 34.073874], [0.206212, 0.130799, 42.195531], [2.663093, 2.718415, 26.04736], [2.662366, 2.69865, 34.169017], [2.661639, 2.678885, 42.290674], [1.51831, 1.443937, 28.190745], [1.517583, 1.424172, 36.312402], [1.516856, 1.404407, 44.434059], [4.247562, 1.507617, 27.933843], [4.246835, 1.487852, 36.0555], [4.246108, 1.468087, 44.177157], [1.455347, 4.166736, 28.005812], [1.45462, 4.146971, 36.127469], [1.453893, 4.127206, 44.249126], [4.184599, 4.230416, 27.74891], [4.183872, 4.210651, 35.870567], [4.183145, 4.190886, 43.992224], [5.49597, 5.523789, 21.865781], [5.495243, 5.504024, 29.987438], [5.494516, 5.484259, 38.109095], [5.493789, 5.464494, 46.230752], [3.039817, 2.955938, 29.892295], [3.03909, 2.936173, 38.013952], [3.038363, 2.916408, 46.135609], [-0.000182, -0.004941, 23.908999], [-0.000909, -0.024706, 32.030656], [-0.001636, -0.044471, 40.152313], [2.851818, 2.847059, 23.908999], [2.851091, 2.827294, 32.030656], [2.850364, 2.807529, 40.152313], [2.852, 2.852, -0.0], [-0.000545, -0.014824, 27.969828], [-0.001272, -0.034589, 36.091485], [-0.001999, -0.054354, 44.213142], [2.851455, 2.837176, 27.969828], [2.850728, 2.817411, 36.091485], [2.850001, 2.797646, 44.213142], [2.842753, -0.019672, 26.010736], [2.842026, -0.039437, 34.132393], [2.841299, 5.644798, 42.25405], [0.030164, 2.798344, 26.043071], [0.029437, 2.778579, 34.164728], [0.02871, 2.758814, 42.286385], [2.860883, 0.00979, 21.807263], [2.860156, -0.009975, 29.92892], [2.859429, -0.02974, 38.050577], [2.858702, -0.049505, 46.172234], [5.672745, 2.876009, 29.896584], [5.672018, 2.856244, 38.018241], [5.671291, 2.836479, 46.139898]]}, "structure_after_relaxing_A": {"symbols": ["O", "O", "O", "O", "O", "O", "O", "O", "O", "O", "O", "O", "O", "O", "O", "O", "O", "O", "O", "O", "O", "O", "O", "O", "O", "O", "O", "O", "O", "O", "O", "O", "O", "Sc", "Sc", "Sc", "Sc", "Sc", "Sc", "Sc", "Sc", "Sc", "Sc", "Sc", "La", "La", "La", "Y", "Y", "Y", "La", "La", "Y", "Y", "Y", "O", "O", "O", "O", "O", "O", "O", "O", "O", "O", "O", "O", "O", "O", "O", "O", "O", "O", "O", "O", "O", "O", "O", "O", "O", "O", "O", "O", "O", "O", "O", "O", "O", "O", "O", "O", "O", "O", "O", "Zr", "Zr", "Zr", "Zr", "Zr", "Zr", "Zr", "Zr", "Zr", "Zr", "Ge", "Ge", "Ge", "Sr", "Sr", "Sr", "Sr", "Sr", "Sr", "Sr", "Sr", "Sr", "Sr", "Sr", "Sr", "Sr"], "cell": [[5.704, 0.0, 0.0], [0.0, 5.704, 0.0], [-0.002363, -0.064236, 48.27397]], "positions": [[1.078176, 1.726957, 47.9841], [1.112224, 1.750501, 7.44646], [1.112492, 1.743729, 15.395483], [3.999898, 1.144808, 8.381487], [3.99351, 1.137432, 16.340544], [1.821348, 4.61091, 48.024925], [1.704102, 4.559192, 7.53021], [1.698378, 4.552552, 15.482773], [4.591776, 3.953499, 8.465237], [4.582581, 3.954807, 16.450329], [0.552281, 0.318898, 2.006386], [0.57004, 0.33346, 9.944811], [0.572359, 0.3277, 17.899251], [2.165387, 3.011298, 1.974481], [2.132672, 3.023931, 9.944811], [2.130036, 3.014927, 17.90288], [1.133401, 1.749637, 4.489561], [1.112224, 1.750501, 12.443162], [1.075461, 1.750781, 20.367604], [4.018751, 1.168632, 3.536469], [3.999898, 1.144808, 11.508135], [4.01043, 1.165073, 19.450556], [1.714816, 4.563404, 4.39336], [1.704102, 4.559192, 12.359411], [1.62036, 4.480657, 20.313738], [4.593058, 3.964527, 3.43556], [4.591776, 3.953499, 11.424385], [4.575862, 3.945355, 19.445003], [5.133316, 5.367441, 5.964676], [5.13396, 5.37054, 13.922735], [3.581337, 2.683516, 5.963863], [3.571328, 2.680069, 13.922735], [3.524661, 2.754764, 21.935212], [0.046527, -0.022049, -0.000783], [-0.0, 0.0, 7.955849], [-0.001799, -0.000432, 15.9144], [2.852, 2.852, 7.955849], [2.845333, 2.84807, 15.918242], [0.000968, 0.000152, 3.976511], [0.0, 0.0, 11.933773], [0.005869, 0.005106, 19.880133], [2.873719, 2.865972, 3.981902], [2.852, 2.852, 11.933773], [2.811591, 2.833321, 19.896235], [2.896185, 5.472936, 1.97512], [2.897312, 5.436945, 9.944811], [2.898194, 5.433016, 17.914114], [5.621221, 2.541233, 1.942507], [5.625226, 2.562004, 9.944811], [5.609957, 2.558519, 17.933171], [2.805027, 0.271199, 5.965848], [2.806688, 0.267055, 13.922735], [0.090301, 3.139863, 5.964736], [0.078774, 3.141996, 13.922735], [0.056141, 3.16821, 21.757447], [1.056859, 1.795653, 23.42962], [1.102914, 1.729673, 31.802826], [1.095642, 1.709318, 39.930143], [3.902763, 1.095076, 24.190493], [3.936752, 1.066499, 32.068627], [3.939623, 1.056115, 40.22168], [4.050193, 1.241746, 0.39508], [1.629738, 4.515592, 23.62495], [1.76543, 4.588089, 31.992685], [1.765181, 4.573692, 40.075913], [4.529796, 4.027894, 24.294989], [4.599268, 3.924914, 32.258486], [4.589921, 3.904709, 40.372549], [4.562866, 3.984178, 0.457937], [0.345351, 0.169763, 25.928272], [0.206939, 0.150564, 34.073874], [0.232929, 0.067014, 42.204291], [2.563404, 2.809982, 26.064602], [2.662366, 2.69865, 34.169017], [2.6085, 2.743577, 42.284025], [1.486228, 1.48184, 28.21399], [1.517583, 1.424172, 36.312402], [1.471092, 1.441936, 44.416799], [4.207977, 1.47792, 27.860736], [4.246835, 1.487852, 36.0555], [4.202333, 1.436031, 44.07166], [1.480125, 4.208454, 28.080101], [1.45462, 4.146971, 36.127469], [1.482742, 4.162429, 44.338956], [4.221034, 4.205502, 27.747769], [4.183872, 4.210651, 35.870567], [4.196693, 4.160231, 43.988463], [5.214091, 5.393096, 21.898218], [5.476607, 5.541864, 29.978866], [5.494516, 5.484259, 38.109095], [5.360503, 5.527499, 46.247825], [3.070235, 2.928956, 29.890271], [3.03909, 2.936173, 38.013952], [3.112291, 2.803536, 46.114341], [-0.051942, 0.062089, 23.866738], [-0.000909, -0.024706, 32.030656], [-0.003459, -0.050273, 40.162005], [2.893654, 2.878989, 23.92743], [2.851091, 2.827294, 32.030656], [2.839144, 2.811461, 40.1465], [2.783053, 2.854378, -0.071086], [0.008314, -0.006088, 27.954445], [-0.001272, -0.034589, 36.091485], [-0.021184, -0.050344, 44.243631], [2.834264, 2.841319, 27.974022], [2.850728, 2.817411, 36.091485], [2.846004, 2.797438, 44.189422], [2.849206, -0.082063, 26.064086], [2.842026, -0.039437, 34.132393], [2.832761, 5.619014, 42.247857], [0.004877, 2.800998, 26.067197], [0.029437, 2.778579, 34.164728], [0.010641, 2.747128, 42.27909], [2.793645, 0.229348, 21.856562], [2.858211, 0.011528, 29.935371], [2.859429, -0.02974, 38.050577], [2.849621, -0.00155, 46.100374], [5.669735, 2.888331, 29.90446], [5.672018, 2.856244, 38.018241], [5.673095, 2.859721, 46.12226]]}}, "run_times": ["r²SCAN relaxation of a strained layer in the DFT code, 4 runs (20 atoms): 29 to 143 s each on 16 vCPUs (AMD EPYC, Intel Xeon).", "r²SCAN bands and permittivity of a strained layer in the DFT code, 2 runs (20 atoms): 100 to 108 s each on 16 vCPUs (AMD EPYC, Intel Xeon).", "r²SCAN, HSE06, dielectric-dependent hybrid and spin–orbit levels of a strained layer in the DFT code, 2 runs (20 atoms): 221 to 590 s each on 16 vCPUs (AMD EPYC, Intel Xeon).", "r²SCAN relaxation of the superlattice (120 atoms): 253 s on 16 vCPUs (Intel Xeon)."]}